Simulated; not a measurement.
{"formula": "LaCuSe2", "space_group": "P2_1/c", "property": "orbital make-up of the electronic states", "method": {"name": "r²SCAN+rVV10, with Löwdin's projections of the states", "program": "our DFT code", "known_error": "In our tests on 61 crystals, our DFT code and VASP agreed within 0.05 eV on a centre and 1 point on a share nine times in ten, but another choice of orbitals often changes a share by 10 to 60% of itself, and typically moves a centre by 0.1 eV, or by 0.3 for an early metal's d and 0.7 for a metal's p."}, "notes": ["Our DFT code projects the states on free atoms' orbitals, made orthogonal by Löwdin's method, and our own script averages over energy, so counts and shares are approximate.", "A shell's centre is the mean energy of the middle 80% of its filled states, over all its element's atoms, and its marks are the means around their 10% and 90% points. Its count includes its share of the bonds, so a formally empty shell has one too.", "Energies are from the valence-band top, and states are counted down to −12 eV, or −17 for La 5d and Se 4p. A shell may have gaps between its marks, so its centre is a mean and needn't be a level. Weight in a distant band can pull a mark far out, and the centre too.", "The shares of the highest filled and the lowest empty state are means over any states that are degenerate with them. Those within 0.3 eV can differ, since a flatter band nearby can outweigh that state.", "The rest of the states lies in shells that aren't named, such as most elements' outer s, or in no orbital, as between the atoms. Most metals' empty p shells aren't projected on, so their neighbours' counts and shares take in part of that weight.", "The d shell of La is wide enough to take in part of the neighbours' states, so its weight in the filled states can be too high.", "The f shell of La is empty in the free atom, so its count is mixed in from other states, and its weight in the filled states depends much on the projection.", "r²SCAN puts the empty f levels of La too low, so their share of the lowest empty states can be too high.", "These states are calculated without spin–orbit coupling, which would split Se 4p.", "The remaining notes are on the crystal's structure and ground state.", "A crystal with this formula and space group has been made, but this one began from another, predicted structure, and needn't have the same arrangement of atoms.", "r²SCAN+rVV10 puts Cu's and Ag's filled d levels too high, so such a compound's gap is typically 0.6 to 1.1 eV too narrow, and can close."], "caution": "The crystal's structure or ground state is in some doubt; see the notes after the results.", "structure": {"cell": {"a": 6.796, "b": 7.114, "c": 8.148, "beta": 107.51}, "sites": [["La", "4e", 0.2704, 0.2143, 0.4436], ["Cu", "4e", 0.2411, 0.7363, 0.6755], ["Se", "4e", 0.06, 0.7079, 0.8828], ["Se", "4e", 0.5004, 0.0084, 0.2294]], "relaxed_in": "r²SCAN+rVV10", "starting_structure": "a calculated one from the Alexandria database"}, "values": {"filled_shells": {"La 5d": {"electrons_per_atom": 1.8, "centre_eV": null, "lower_mark_eV": null, "upper_mark_eV": -1.3}, "La 4f": {"electrons_per_atom": 0.2, "centre_eV": -2.0, "lower_mark_eV": -4.2, "upper_mark_eV": -0.6}, "Cu 3d": {"electrons_per_atom": 9.7, "centre_eV": -2.33, "lower_mark_eV": -4.0, "upper_mark_eV": -1.1}, "Se 4p": {"electrons_per_atom": 4.7, "centre_eV": -3.38, "lower_mark_eV": -5.1, "upper_mark_eV": -1.1}}, "shares_within_0.3_eV_of_the_valence_band_top_percent": {"Se 4p": 53, "Cu 3d": 36, "La 5d": 4, "La 4f": 4, "the rest": 3}, "shares_within_0.3_eV_of_the_conduction_band_bottom_percent": {"La 5d": 69, "Se 4p": 8, "Cu 3d": 7, "La 4f": 6, "the rest": 9}, "shares_of_the_highest_filled_state_percent": {"Se 4p": 55, "Cu 3d": 39, "La 4f": 4, "the rest": 2}, "shares_of_the_lowest_empty_state_percent": {"La 5d": 77, "Cu 3d": 6, "Se 4p": 3, "La 4f": 3, "the rest": 11}}, "ground_state": {"method": "r²SCAN+rVV10", "program": "our DFT code", "energy_above_hull_meV_per_atom": 46, "magnetic_order": "none"}, "notes_on_the_results": {"notes": ["Part of La 5d lies far down, among the s bands, which pull its lower mark down to −11.3 eV, and can pull its centre too, which comes out at −3.92 eV, so neither is given as a value.", "The remaining notes are on the crystal's structure and ground state.", "The crystal's relaxation moved far from the starting structure.", "The crystal lies 46 meV per atom above another structure of this formula, a measured one (COD 1532579) in space group P2_1/c too but with its atoms arranged differently."]}, "run_times": {"this_property": ["Our DFT code, r²SCAN+rVV10 single point with density of states (16 atoms, 80 k-points, 504-point k-mesh for the density of states): 66 s on 16 vCPUs (AMD EPYC)."]}}